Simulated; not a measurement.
{"formula": "SrAg2O3", "space_group": "Pmmn", "property": "relaxed structure and formation energy", "method": {"name": "r²SCAN", "program": "dft", "known_error": "On oxides and halides in our tests, it missed measured formation enthalpies by 0.07 eV per atom and volumes by 1% on average. Its competing phases and elements may have used any of our builds. Put on one zero, their energies agreed within 0.13 meV per atom in nine of ten, but about one magnetic run in fifty ended in another state."}, "notes": ["A learned potential took the relaxation's first steps, and DFT finished it. No distortion of lower symmetry was looked for, except any that an order of spins or orbitals brings, so the crystal may be unstable against one.", "The hull is built from a list of measured and predicted phases of these elements, in the same method. Most of those were relaxed by a learned potential and then loosely by DFT, which in a few left the potential's cell as it was.", "In our tests the cohesive energies of 22 transition metals missed by 0.4 eV per atom on average, and a compound carries its elements' errors in proportion.", "The states at the Fermi level are averaged over about 0.1 eV.", "A label such as O1 counts that element's sites, in the structure's order.", "The formation energy is relative to fcc Ag, fcc Sr (ferromagnetic in r²SCAN, unlike the real metal; the moments lower that metal by about 8 meV per Sr atom) and O₂ molecules."], "caution": "Some of these results are doubtful; see the notes after them.", "structure": {"origin_choice": 2, "cell": {"a": 4.491, "b": 10.794, "c": 3.802}, "sites": [["Ag", "4e", 0.25, 0.584, 0.1433], ["Sr", "2a", 0.25, 0.25, 0.3601], ["O", "2b", 0.25, 0.75, 0.4099], ["O", "4e", 0.25, 0.0866, 0.8769]], "relaxed_in": "r²SCAN", "before_relaxation": {"source": "a calculated one from the Alexandria database", "space_group": "Pmmn", "origin_choice": 2, "cell": {"a": 4.573, "b": 10.866, "c": 3.937}, "sites": [["Ag", "4e", 0.25, 0.5852, 0.1303], ["Sr", "2a", 0.25, 0.25, 0.382], ["O", "2b", 0.25, 0.75, 0.4021], ["O", "4e", 0.25, 0.0903, 0.8941]]}}, "values": {"formation_energy_eV_per_atom": -1.132, "energy_above_hull_meV_per_atom": 73, "cohesive_energy_eV_per_atom": 3.81, "band_gap_eV": 0.0, "states_at_fermi_level_per_eV_per_atom": 0.24, "unenhanced_sommerfeld_coefficient_mJ_per_K2_per_mol_of_atoms": 0.56, "density_g_per_cm3": 6.33, "volume_Å3_per_atom": 15.36, "magnetic_order": "none", "dimensions_of_bonding": 3, "is_polar": false, "nearest_neighbours_Å": {"Ag–O": 2.06, "Sr–O": 2.41}, "neighbours": {"Ag": "4 O (1 at 2.06, 1 at 2.10 and 2 at 2.25 Å) [AgO₄ square]", "Sr": "6 O (2 at 2.41, 2 at 2.55 and 2 at 2.64 Å)", "O1": "2 Ag at 2.06 Å (121° apart) and 2 Sr at 2.41 Å", "O2": "3 Ag (1 at 2.10 and 2 at 2.25 Å) and 2 Sr at 2.55 and 2.64 Å"}, "shortest_distances_of_other_pairs_Å": {"Ag–Ag": 3.09, "Ag–Sr": 3.44, "Sr–Sr": 3.8}, "lowest_mixture_of_other_formulas": [{"formula": "SrAg3O4", "space_group": "Pm-3n", "share_of_atoms": 0.667, "formation_energy_eV_per_atom": -0.976, "structure_is_from": "OQMD"}, {"formula": "SrAgO2", "space_group": "P4/mmm", "share_of_atoms": 0.333, "formation_energy_eV_per_atom": -1.663, "structure_is_from": "the Materials Project"}], "energy_above_that_mixture_meV_per_atom": 73}, "notes_on_the_results": {"notes": ["Through its 4 O, Ag shares edges with 2 Ag and 2 Sr, and corners with 3 Ag (Ag–O–Ag 121 to 176°) and 4 Sr. Through its 6 O, Sr shares edges with 4 Ag and 2 Sr, and corners with 8 Ag and 2 Sr (Sr–O–Sr 137°).", "Learned potentials relaxed some other structures of this formula and put them higher, and DFT didn't calculate them, so one may still be lower. The nearest is in space group Cmmm, and is estimated to lie about 10 meV per atom higher.", "The relaxed crystal is itself among the listed phases, one built by analogy.", "No lower state came from starting with parallel or opposed spins. The first, coarse run had moments, which died in the relaxation.", "Its electrons could fill whole bands, but these overlap the next by at least 1.82 eV.", "By the formula's charges, there are holes on its Ag or its anions, which r²SCAN may spread too far. So the real crystal may have moments or a gap, as most other salts with such holes do in our calculations."]}, "run_times": {"relaxation_and_ground_state": ["The learned potential PET-MAD, first guess at the structure, which DFT may not use (12 atoms): 17 s on 4 vCPUs (AMD EPYC).", "r²SCAN single point, 11 runs: from 10 s (12 atoms, 100 k-points, light settings) to 39 s (24 atoms, 48 k-points, spin-polarised, light settings) on 4 vCPUs, summing to 4.5 min.", "r²SCAN single point (24 atoms, 48 k-points, spin-polarised, light settings): 10 s on 16 vCPUs (AMD EPYC).", "r²SCAN relaxation, 2 runs (12 atoms, 210 k-points, spin-polarised): 18 s (8 steps) and 21 s (7 steps) on 16 vCPUs (AMD EPYC).", "r²SCAN single point with band energies (12 atoms, 252 k-points, bands at 224 k-points): 13 s on 16 vCPUs (AMD EPYC).", "Together these used 36 vCPU-minutes."]}}